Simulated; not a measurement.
{"formula": "PrZn5", "space_group": "P6/mmm", "property": "optical response and colour of a metal", "method": {"name": "r²SCAN", "program": "our DFT code", "known_error": "In our tests on 21 metals, its reflectance near 633 nm missed the measured one by 4 percentage points in the median, but by 19 to 28 in copper, TiN and AuAl₂, and in an earlier test by 38 in VN."}, "notes": ["The spectrum is that of independent particles, without local fields or spin–orbit coupling. The free electrons' damping isn't calculated, but taken as 0.1 eV. The transitions between bands are smeared by 0.1 eV, and their lifetimes, which would smooth peaks and dips, are left out.", "A reflectance is a flat surface's at normal incidence, and the colour is that of its mirror reflection in daylight. They and ε are means over polarisations. The film is free-standing and has that mean ε, and the sunlight is AM1.5G. The sphere is far smaller than the wavelength, and a value for a range is a mean over photon energy. The dip is the lowest clear local minimum from 390 to 750 nm, and its place is only rough.", "The 4f electrons of Pr are held in the core, so every transition from or to them is missing.", "The lowest plasmon is taken as the first energy at which ε₁ rises through zero with an ε₂ under 2, or under 5 if that zero is sharp. The strongest peak of energy loss can lie far higher. Over 8 eV ε₁ often grazes zero, so the plasmon can be many eV wide, and another zero could have counted. Its energy hasn't been tested against measurement.", "The remaining notes are on the crystal's structure and ground state.", "Pr is calculated as trivalent, with its 4f electrons held in the core, so their moment and levels are left out. Its PAW file is pslibrary's, regenerated with an added f projector that was set by agreement with VASP."], "caution": "The crystal's structure or ground state is in some doubt; see the notes after the results.", "structure": {"cell": {"a": 5.378, "c": 4.175}, "sites": [["Pr", "1a", 0, 0, 0], ["Zn", "2c", "1/3", "2/3", 0], ["Zn", "3g", 0.5, 0, 0.5]], "relaxed_in": "r²SCAN", "starting_structure": "a calculated one from the Materials Project"}, "values": {"unscreened_plasma_energy_of_free_electrons_eV": 4.47, "least_unscreened_plasma_energy_over_polarisations_eV": 4.17, "polarisation_of_plasmon_and_onset": "along c", "lowest_plasmon_eV": 12.7, "interband_onset_eV": null, "reflectance_percent": {"450 nm": 58, "550 nm": 56, "633 nm": 54, "650 nm": 54}, "permittivity_at_633_nm": {"ε1": 5.3, "ε2": 25}, "dip_in_reflectance": {"wavelength_nm": 510, "reflectance_percent": 54}, "interband_ε2": {"0.5 eV": 56, "0.75 eV": 29, "1 eV": 30, "1.25 eV": 28, "1.5 eV": 21, "2 eV": 25, "3 eV": 21, "5 eV": 6.8}, "colour_CIELAB": {"L*": 79, "a*": 1, "b*": -3, "C*": 3}, "sunlight_absorbed_by_an_opaque_piece_percent": 41, "daylight_through_a_10_nm_film_percent": 17, "width_of_hyperbolic_range_eV": 0.0, "absorption_of_a_small_sphere_in_water_um2_per_um3": {"400 to 700 nm": 11, "700 to 1350 nm": 5.2}, "mean_interband_ε2_from_800_to_2500_nm": 30}, "ground_state": {"method": "r²SCAN", "program": "our DFT code", "energy_above_hull_meV_per_atom": 0, "magnetic_order_without_4f_moments": "none"}, "notes_on_the_results": {"notes": ["The free electrons' plasma energy is 4.47 eV (4.2 across c and 5.0 along c). The plasmon is given for light polarised along c, where the crystal conducts best. That polarisation's ε₁ first rises through zero at 1.10 eV, but with an ε₂ of 35 that is too damped to count as a plasmon. The lowest zero that is sharp, or has little loss, is the plasmon at 12.70 eV.", "For light polarised along c, the ε₂ of the transitions between bands is already over 1 at 0.3 eV, the lowest energy that is looked at, so no onset is given. A clear window, in which it stays under 1 just above the plasmon, is looked for only where the plasmon lies under 5 eV.", "At 633 nm, depending on the polarisation, it reflects 57% across c and 48% along c, a contrast of 10 points by the unrounded values.", "The absorption of a small sphere of it in water has no strong, clear peak between 0.5 and 5 eV, but rises to 59 μm² per μm³ by 5 eV. The sphere's plasmon needs ε₁ near −3.5 and a small ε₂.", "From 1.20 eV to 1.85 eV, ε₁ is negative for one polarisation and positive for another, and that is the widest of several such stretches. But to count as hyperbolic it has to be larger in size than ε₂ in both, and no such range is 0.05 eV wide. Within that stretch it comes nearest at 1.58 eV, where ε is 10 + 22i across c and −9.7 + 20i along c.", "The remaining notes are on the crystal's structure and ground state.", "Learned potentials relaxed some other structures of this formula and put them higher, and DFT didn't calculate them, so one may still be lower."]}, "run_times": {"this_property": ["Our DFT code, r²SCAN single point with independent-particle optics (6 atoms, 704 k-points, 37 empty bands): 9.2 min on 4 vCPUs (AMD EPYC)."]}}